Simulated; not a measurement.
{"formula": "C2H2N8O3Pb", "space_group": "C2/c", "property": "band gap under pressure", "method": {"name": "r²SCAN+rVV10, from cells of slightly less and more volume with the shape and atoms relaxed, at 0 K", "program": "dft", "known_error": "In our tests of r²SCAN on nine mostly stiff crystals without moments, the gap's dE/d ln V was on average 1.0 eV from the measured one and its dE/dP 7 meV per GPa, though a soft crystal's error per GPa can be many times that."}, "notes": ["The slopes leave out spin–orbit coupling, which can change them.", "The remaining notes are on the crystal's structure and ground state.", "The gap in r²SCAN+rVV10 is typically 20 to 30% too narrow, by our tests."], "caution": "Some of these results are doubtful; see the notes after them.", "values": {"gap_slope_with_pressure_meV_per_GPa": -23.8, "gap_slope_with_log_volume_eV": 1.06, "least_direct_gap_slope_with_log_volume_eV": 0.72, "hydrostatic_bulk_modulus_GPa": 44.6}, "structure": {"cell": {"a": 14.314, "b": 6.464, "c": 8.454, "beta": 121.34}, "sites": [["Pb", "4e", 0, 0.1003, 0.25], ["C", "8f", 0.2421, 0.2382, 0.91], ["O", "4e", 0, 0.481, 0.25], ["O", "8f", 0.0744, 0.2109, 0.0239], ["N", "8f", 0.1483, 0.1992, 0.753], ["N", "8f", 0.1708, 0.2026, 0.6185], ["N", "8f", 0.1789, 0.2428, 0.1317], ["N", "8f", 0.2252, 0.2623, 0.3148], ["H", "8f", 0.0179, 0.4258, 0.853]], "relaxed_in": "r²SCAN+rVV10", "starting_structure": "a measured one from the Crystallography Open Database"}, "ground_state": {"method": "r²SCAN+rVV10", "program": "dft", "energy_above_hull_meV_per_atom": 492, "band_gap_eV": 3.32, "band_gap_with_spin_orbit_eV": 3.26, "magnetic_order": "none"}, "notes_on_the_results": {"notes": ["With 2% less and more volume (steps of 0.02 in ln V), and the shape and atoms relaxed, the pressure changes by +0.95 and −0.84 GPa, which is a bulk modulus of 44.6 GPa. Each 1% of volume changes a by 0.18%, b by 0.65% and c by 0.20%, and the angles too.", "The r²SCAN+rVV10 gap changes by −24 meV when squeezed and by +18 meV when stretched, so dE/d ln V is 1.06 eV and dE/dP is −23.8 meV per GPa.", "The least direct gap changes by −18 meV when squeezed and by +11 meV when stretched, so its dE/d ln V is 0.72 eV and its dE/dP is −16.2 meV per GPa. The two sides differ, so that slope is rough.", "A slope of under 1 eV in the volume is within the method's error, so even its sign is unsure."]}, "run_times": {"this_property": ["r²SCAN+rVV10 relaxation in a fixed cell, 9 runs (32 atoms, 120 k-points): from 14 s (1 step) to 40 s (9 steps) on 16 vCPUs (AMD EPYC), summing to 4.0 min.", "r²SCAN+rVV10 single point with band energies, 3 runs (32 atoms, 36 k-points, bands at 50 k-points): 11 to 12 s each on 16 vCPUs (AMD EPYC), summing to 35 s.", "Together these used 74 vCPU-minutes."]}}